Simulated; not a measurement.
{"formula": "K2InVCl6", "space_group": "P-1", "property": "orbital make-up of the electronic states", "method": {"name": "r²SCAN+U+rVV10 (U = 1 eV on V), with Löwdin's projections of the states", "program": "our DFT code", "known_error": "In our tests on eleven compounds of Cr to Ni, VASP's U, which acts on other orbitals than our DFT code's, gave the d states 1 to 9 points more of the valence edge, in one made the lowest empty state another band's, and moved the d states' centre up by up to 0.4 eV and the anion's p down by up to 0.6 in the five where those were compared, while another choice of orbitals often changes a share by 10 to 60% of itself."}, "notes": ["Our DFT code projects the states on free atoms' orbitals, made orthogonal by Löwdin's method, and our own script averages over energy, so counts and shares are approximate.", "A shell's centre is the mean energy of the middle 80% of its filled states, over all its element's atoms, and its marks are the means around their 10% and 90% points. Its count includes its share of the bonds, so a formally empty shell has one too.", "Energies are from the valence-band top, and states are counted down to −17 eV. A shell may have gaps between its marks, so its centre is a mean and needn't be a level. Weight in a distant band can pull a mark far out, and the centre too.", "The U lowers the filled states of the shell that it acts on and raises the empty ones, so these figures depend on its size.", "The shares of the highest filled and the lowest empty state are means over any states that are degenerate with them. Those within 0.3 eV can differ, since a flatter band nearby can outweigh that state.", "The rest of the states lies in shells that aren't named, such as most elements' outer s, or in no orbital, as between the atoms. Most metals' empty p shells aren't projected on, so their neighbours' counts and shares take in part of that weight.", "These states are calculated without spin–orbit coupling, which would split In 5p.", "The remaining notes are on the crystal's structure and ground state.", "In our tests on five chlorides and bromides, the gap in r²SCAN with a U was up to 1.5 eV too narrow.", "r²SCAN+U+rVV10 can choose the wrong magnetic order, or give one to a crystal that really has none.", "With a U, an order of the d orbitals can distort a crystal far more than it really does."], "caution": "The crystal's structure or ground state is in some doubt; see the notes after the results.", "structure": {"cell": {"a": 6.776, "b": 7.091, "c": 7.508, "alpha": 93.6, "beta": 116.08, "gamma": 115.76}, "sites": [["K", "2i", 0.4639, 0.224, 0.7266], ["In", "1a", 0, 0, 0], ["V", "1g", 0, 0.5, 0.5], ["Cl", "2i", 0.072, 0.7942, 0.3408], ["Cl", "2i", 0.1725, 0.3682, 0.3478], ["Cl", "2i", 0.4183, 0.7354, 0.8075]], "relaxed_in": "r²SCAN+U+rVV10 (U = 1 eV on V)", "starting_structure": "a calculated one from the Alexandria database"}, "values": {"filled_shells": {"K 3p": {"electrons_per_atom": 6.0, "centre_eV": -13.09, "lower_mark_eV": -13.1, "upper_mark_eV": -13.0}, "In 5s": {"electrons_per_atom": 1.9, "centre_eV": -2.19, "lower_mark_eV": -5.4, "upper_mark_eV": -0.2}, "In 5p": {"electrons_per_atom": 0.9, "centre_eV": null, "lower_mark_eV": null, "upper_mark_eV": -2.4}, "V 3d": {"electrons_per_atom": 3.4, "centre_eV": -2.32, "lower_mark_eV": -5.2, "upper_mark_eV": -0.7}, "Cl 3p": {"electrons_per_atom": 5.6, "centre_eV": -3.03, "lower_mark_eV": -4.4, "upper_mark_eV": -1.9}}, "shares_within_0.3_eV_of_the_valence_band_top_percent": {"In 5s": 49, "Cl 3p": 39, "V 3d": 8, "the rest": 4}, "shares_within_0.3_eV_of_the_conduction_band_bottom_percent": {"V 3d": 81, "Cl 3p": 14, "In 5s": 3, "In 5p": 2, "the rest": 2}, "shares_of_the_highest_filled_state_percent": {"In 5s": 52, "Cl 3p": 45, "the rest": 3}, "shares_of_the_lowest_empty_state_percent": {"V 3d": 86, "Cl 3p": 10, "In 5p": 2, "the rest": 2}}, "ground_state": {"method": "r²SCAN+U+rVV10", "program": "our DFT code", "energy_above_hull_meV_per_atom": 113, "magnetic_order": "antiferromagnetic"}, "notes_on_the_results": {"notes": ["Part of In 5p lies far down, among the s bands, which pull its lower mark down to −15.3 eV, and can pull its centre too, which comes out at −6.36 eV, so neither is given as a value.", "The highest energy at which K 3p holds most of the states is −13.04 eV, and the next band begins 7.30 eV above that.", "The remaining notes are on the crystal's structure and ground state.", "The crystal's relaxation began in space group R-3 with 10 atoms in the primitive cell, and didn't keep that symmetry.", "The electrons with a U may settle in several states, and this is the lowest that a search found in this cell."]}, "run_times": {"this_property": ["Our DFT code, r²SCAN+U+rVV10 single point with density of states (20 atoms, 75 k-points, 405-point k-mesh for the density of states, spin-polarised): 15 min on 16 vCPUs (Intel Xeon)."]}}